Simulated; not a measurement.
{"formula": "K3B6O10Br", "space_group": "R3m", "property": "relaxed structure and ground state", "method": {"name": "PBEsol", "program": "VASP 6.6.1", "in_general": "The crystal is relaxed with density functional theory in VASP, a plane-wave PAW code, using PBEsol, a GGA functional, with spin. DFT starts from a learned potential's guess (PET-MAD or PET-OMat) where that lies near the starting structure, and from the starting structure too where the guess goes far. A few collinear magnetic orders are tried wherever a moment survives, and the relaxation keeps the starting symmetry unless such an order lowers it. All this is at 0 K, for perfectly ordered crystals, without zero-point energy, spin–orbit coupling, a Hubbard U or long-range dispersion forces. VASP gives the energies, forces and stresses, and our own optimiser moves the atoms and the cell, with the stress corrected for the finite cutoff."}, "values": {"volume_Å3_per_atom": 13.11, "density_g_per_cm3": 2.67, "formation_energy_eV_per_atom": -2.418, "band_gap_eV": 5.2, "least_direct_gap_eV": 5.2, "magnetic_order": "none"}, "structure": {"cell": {"a": 10.106, "c": 8.893}, "sites": [["K", "9b", 0.1533, 0.8467, 0], ["B", "9b", 0.1502, 0.8498, 0.5533], ["B", "9b", 0.2461, 0.7539, 0.3354], ["O", "3a", 0, 0, 0.6612], ["O", "9b", 0.2226, 0.7774, 0.4922], ["O", "18c", 0.0997, 0.432, 0.2567], ["Br", "3a", 0, 0, 0.2147]], "relaxed_in": "PBEsol", "starting_structure": "a measured one from the Crystallography Open Database", "before_relaxation": {"space_group": "R3m", "cell": {"a": 10.125, "c": 8.869}, "sites": [["K", "9b", 0.1531, 0.8469, 0], ["B", "9b", 0.1499, 0.8501, 0.5553], ["B", "9b", 0.2463, 0.7537, 0.3378], ["O", "3a", 0, 0, 0.6652], ["O", "9b", 0.2218, 0.7782, 0.4939], ["O", "18c", 0.1006, 0.4331, 0.2584], ["Br", "3a", 0, 0, 0.2214]]}}, "measured": ["Measured at an unlisted temperature: a = 10.125 Å and c = 8.869 Å (Xia et al., Journal of Applied Crystallography, 2016; COD 2300613). The relaxed volume is 0.1% smaller. In the measured cell, the relaxed fractional coordinates put every atom within 0.05 Å of its measured place."], "notes_on_the_results": {"notes": ["Relaxed K₃B₆O₁₀Br: space group R3m, 20 atoms in the primitive cell, 13.11 Å³ per atom, 2.67 g/cm³", "Neighbours: K has 6 O (2 at 2.78, 2 at 2.79 and 2 at 2.86 Å) and 2 Br at 3.29 and 3.32 Å. B1 has 3 O (2 at 1.37 and 1 at 1.38 Å). B2 has 4 O (1 at 1.45, 2 at 1.47 and 1 at 1.53 Å). O1 has 3 B at 1.53 Å. O2 and O3 have 2 B at 1.37 to 1.47 Å (124 to 130° apart) and 2 K at 2.78 to 2.86 Å. Br has 6 K (3 at 3.29 and 3 at 3.32 Å). The shortest K–B distance is 3.14 Å.", "Formation energy: −2.418 eV per atom, from bcc K (space group Im-3m), α-rhombohedral B (space group R-3m), O₂ molecules and solid Br₂ (space group Cmce).", "Magnetism: no moments survive from a start with parallel spins.", "Band gap (PBEsol): 5.20 eV, direct, at Γ."]}, "run_times": {"this_calculation": ["VASP, PBEsol single point, 2 runs (20 atoms): 34 s (3×3×3 k-mesh, spin-polarised, light settings) and 44 s (100 k-points) on 32 vCPUs (AMD EPYC).", "The learned potential PET-OMat, finite-difference Hessian to precondition DFT's relaxation (20 atoms): 11 s on 4 vCPUs (AMD EPYC).", "VASP, PBEsol relaxation (20 atoms, 3×3×3 k-mesh, 4 steps): 64 s on 32 vCPUs (AMD EPYC).", "VASP, PBEsol single point with band energies (20 atoms, 54 k-points, bands at 42 k-points): 65 s on 32 vCPUs (AMD EPYC).", "Together these used 1.9 vCPU-hours."]}}